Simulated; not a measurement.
{"formula": "Rb8I4Br3Cl", "space_group": "R-3m", "property": "band gap", "method": {"name": "HSE06, without phonons or spin–orbit coupling, but for the values that name the coupling", "program": "dft"}, "notes": ["Whether the gap is direct is left open, since the calculated cell is nearly 4 copies of a smaller one, whose bands it folds together.", "The change that spin–orbit coupling makes to the gap is from HSE06 made self-consistent with it."], "values": {"band_gap_eV": 4.86, "gap_type": null, "least_direct_gap_eV": null, "band_gap_with_spin_orbit_eV": 4.54}, "structure": {"cell": {"a": 9.938, "c": 24.418}, "sites": [["Rb", "6c", 0, 0, 0.2439], ["Rb", "18h", 0.1639, 0.8361, 0.5761], ["I", "3a", 0, 0, 0], ["I", "9e", 0.5, 0, 0], ["Br", "9d", 0.5, 0, 0.5], ["Cl", "3b", 0, 0, 0.5]], "relaxed_in": "r²SCAN+rVV10", "starting_structure": "a calculated one from the Alexandria database"}, "ground_state": {"method": "r²SCAN+rVV10", "program": "dft", "energy_above_hull_meV_per_atom": 10, "band_gap_eV": 4.31, "band_gap_with_spin_orbit_eV": 4.01, "magnetic_order": "none"}, "notes_on_the_results": {"on_the_method": {"known_error": "In our tests on ten ionic halides to which it gave 4 to 6 eV, HSE06 was 1.1 to 2.6 eV narrower than the measured band gap."}}, "run_times": {"this_property": ["HSE06 single point, 2 runs (16 atoms): 7 s (2×2×2 k-mesh) and 20 s (9 k-points) on 16 vCPUs.", "HSE06+SOC single point (16 atoms, 9 k-points): 47 s on 16 vCPUs (AMD EPYC).", "Together these used 20 vCPU-minutes."]}}